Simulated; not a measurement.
{"formula": "MgZr2Co2", "space_group": "Immm", "property": "relaxed structure and formation energy", "method": {"name": "r²SCAN", "program": "dft", "known_error": "On magnetic metals in our tests, it missed measured formation enthalpies by 0.08 eV per atom and volumes by 2% on average. Its competing phases and elements may have used any of our builds. Put on one zero, their energies agreed within 0.13 meV per atom in nine of ten, but about one magnetic run in fifty ended in another state."}, "notes": ["A learned potential took the relaxation's first steps, and DFT finished it. No distortion of lower symmetry was looked for, except any that an order of spins or orbitals brings, so the crystal may be unstable against one.", "The hull is built from a list of measured and predicted phases of these elements, in the same method. Most of those were relaxed by a learned potential and then loosely by DFT, which in a few left the potential's cell as it was.", "In our tests the cohesive energies of 22 transition metals missed by 0.4 eV per atom on average, and a compound carries its elements' errors in proportion.", "The states at the Fermi level are averaged over about 0.1 eV.", "The formation energy is relative to hcp Mg, ω-Zr (lower in r²SCAN than its usual form) and ferromagnetic fcc Co (lower in r²SCAN than its usual form).", "Our list of phases has no other structure of this formula, so none was compared.", "r²SCAN puts the magnetic metals Cr, Fe and Co too low in energy beside many of their compounds, so one that has been made can seem unstable, most of all where that element is among its competing phases. In our tests, the formation energies of CoSb, Co₂P, Zr₂Co, HfCo₂, FeGe, FeSi and Cr₃Si lay about 0.1 to 0.2 eV per atom above measured ones, but those of Pt's alloys with Cr or Fe (CrPt₃, FePt, FePt₃ and Fe₃Pt) lay about as far below.", "r²SCAN can give a metal moments that are too large, or that the real one lacks, and can choose the wrong order."], "values": {"formation_energy_eV_per_atom": -0.111, "energy_above_hull_meV_per_atom": 144, "cohesive_energy_eV_per_atom": 4.62, "band_gap_eV": 0.0, "states_at_fermi_level_per_eV_per_atom": 0.57, "unenhanced_sommerfeld_coefficient_mJ_per_K2_per_mol_of_atoms": 1.33, "density_g_per_cm3": 6.36, "volume_Å3_per_atom": 16.94, "magnetic_order": "antiferromagnetic", "kind_of_order_is_decided_in_this_method": true, "net_moment_μB_per_formula_unit": 0.0, "dimensions_of_bonding": 3, "is_polar": false, "nearest_neighbours_Å": {"Co–Co": 2.21, "Zr–Co": 2.63, "Mg–Co": 2.66}, "neighbours": {"Mg": "4 Co at 2.66 Å and 8 Zr (4 at 3.04 and 4 at 3.07 Å)", "Zr": "6 Co (2 at 2.63 and 4 at 2.89 Å), 4 Mg (2 at 3.04 and 2 at 3.07 Å) and 5 Zr (1 at 3.11 and 4 at 3.47 Å)", "Co": "1 Co at 2.21 Å, 6 Zr (2 at 2.63 and 4 at 2.89 Å) and 2 Mg at 2.66 Å"}, "lowest_mixture_of_other_formulas": [{"formula": "ZrCo", "space_group": "Pm-3m", "share_of_atoms": 0.8, "formation_energy_eV_per_atom": -0.318, "structure_is_from": "the Materials Project"}, {"formula": "Mg", "share_of_atoms": 0.2}], "energy_above_that_mixture_meV_per_atom": 144}, "structure": {"cell": {"a": 4.337, "b": 5.301, "c": 7.369}, "sites": [["Mg", "2a", 0, 0, 0], ["Zr", "4j", 0.5, 0, 0.2887], ["Co", "4h", 0, 0.2089, 0.5]], "relaxed_in": "r²SCAN", "before_relaxation": {"source": "a calculated one from the Alexandria database", "space_group": "Immm", "cell": {"a": 4.274, "b": 5.366, "c": 7.356}, "sites": [["Mg", "2a", 0, 0, 0], ["Zr", "4j", 0.5, 0, 0.2915], ["Co", "4h", 0, 0.2164, 0.5]]}}, "run_times": {"relaxation_and_ground_state": ["The learned potential PET-OMat, first guess at the structure, which DFT may not use (5 atoms): 8 s on 4 vCPUs (AMD EPYC).", "r²SCAN single point, 5 runs: from 9 s (5 atoms, 128 k-points, spin-polarised) to 39 s (5 atoms, 1,152 k-points, spin-polarised) on 4 vCPUs (Intel Xeon), summing to 1.8 min.", "r²SCAN single point, 8 runs (spin-polarised): from 9 s to 91 s (both of those: 10 atoms, 576 k-points) on 16 vCPUs, summing to 3.3 min.", "r²SCAN relaxation, 3 runs (spin-polarised): from 18 s (5 atoms, 576 k-points, 7 steps) to 53 s (10 atoms, 240 k-points, 6 steps) on 16 vCPUs (Intel Xeon), summing to 98 s.", "r²SCAN single point, 2 runs (spin-polarised, light settings): 1.7 min (10 atoms, 288 k-points) and 2.5 min (5 atoms, 576 k-points) on 4 vCPUs (Intel Xeon).", "r²SCAN single point (10 atoms, 288 k-points, spin-polarised, light settings): 24 s on 16 vCPUs (Intel Xeon).", "r²SCAN single point with band energies (10 atoms, 576 k-points, bands at 240 k-points, spin-polarised): 37 s on 16 vCPUs (Intel Xeon).", "Together these used 2.0 vCPU-hours."]}}